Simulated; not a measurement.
{"formula": "Sr3Mn4Ge4", "space_group": "I-43m", "property": "Bader charges", "method": {"name": "r²SCAN, with Bader's analysis of the density", "program": "our DFT code", "known_error": "In our tests on over 100 crystals, our DFT code's and VASP's mean charges of an element differed by 0.01 e in the median, and by about 0.3 e at most, in perchlorates, where our DFT code's match a calculation with all the electrons."}, "notes": ["A Bader charge is not an oxidation state: in a salt it's usually smaller, and in an alloy it also counts how the atoms share the space.", "Our own script averages the atoms' charges, and gives any maximum of the density on a bond between two like atoms of a non-metal or metalloid to those atoms.", "Electrons between the atoms, as in an electride, count as an atom's unless the density has a maximum there.", "The remaining notes are on the crystal's structure and ground state.", "r²SCAN can give a metal moments that are too large, or that the real one lacks, and can choose the wrong order.", "r²SCAN's large moments on Mn made several metals' volumes over 5% too large in our tests."], "caution": "The crystal's structure or ground state is in some doubt; see the notes after the results.", "values": {"mean_charges_e": {"Sr": 1.36, "Mn": 0.41, "Ge": -1.43}, "mean_basin_volumes_Å3": {"Sr": 20.4, "Mn": 15.4, "Ge": 31.5}}, "structure": {"cell": {"a": 7.926}, "sites": [["Sr", "6b", 0, 0.5, 0.5], ["Mn", "8c", 0.1282, 0.1282, 0.1282], ["Ge", "8c", 0.3119, 0.3119, 0.3119]], "relaxed_in": "r²SCAN", "starting_structure": "a calculated one from the Alexandria database"}, "ground_state": {"method": "r²SCAN", "program": "our DFT code", "energy_above_hull_meV_per_atom": 80, "magnetic_order": "antiferromagnetic"}, "notes_on_the_results": {"notes": ["The remaining notes are on the crystal's structure and ground state.", "In its magnetic order, a distortion strains the crystal by up to 0.8%, which is averaged out in the structure that is given."]}, "run_times": {"this_property": ["Our DFT code, r²SCAN single point with Bader charges (22 atoms, 200 k-points, spin-polarised): 37 s on 16 vCPUs (AMD EPYC)."]}}